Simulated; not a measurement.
{"formula": "Ba3As2S8", "space_group": "R-3m", "property": "spin–orbit splittings at the band edges", "method": {"name": "r²SCAN with spin–orbit coupling", "program": "dft", "known_error": "In our tests on 11 semiconductors with no atom heavier than tellurium, r²SCAN's split-off energies were typically 5% under the measured ones (in Carrier and Wei, arXiv:cond-mat/0403409), while its gaps are usually too narrow, and its spin splittings have had only one test against measurement (Sakano et al., arXiv:1205.3005)."}, "notes": ["The bands, and so the gap, were made self-consistent with spin–orbit coupling, with no atom moved.", "The crystal has an inversion, which with time reversal keeps every level twofold, so no band's spins are split.", "The remaining notes are on the crystal's structure and ground state.", "The gap in r²SCAN+rVV10 is typically 20 to 30% too narrow, by our tests."], "structure": {"cell": {"a": 6.718, "c": 26.252}, "sites": [["Ba", "3a", 0, 0, 0], ["Ba", "6c", 0, 0, 0.2119], ["As", "6c", 0, 0, 0.4095], ["S", "6c", 0, 0, 0.3278], ["S", "18h", 0.1578, 0.8422, 0.1028]], "relaxed_in": "r²SCAN+rVV10", "starting_structure": "a calculated one from the Open Quantum Materials Database"}, "values": {"r²SCAN_gap_without_the_coupling_eV": 1.27, "r²SCAN_gap_with_the_coupling_eV": 1.27, "valence_top_at": "Γ", "conduction_bottom_at": "Γ", "valence_spin_splitting_meV": 0, "valence_spin_splitting_coefficient_α_eV_Å": 0, "conduction_spin_splitting_meV": 0, "conduction_spin_splitting_coefficient_α_eV_Å": 0}, "ground_state": {"method": "r²SCAN+rVV10", "program": "dft", "energy_above_hull_meV_per_atom": 42, "magnetic_order": "none"}, "notes_on_the_results": {"notes": ["Without the coupling, neither edge is a threefold level that lies clear of the other bands, so no split-off energy is given.", "The remaining notes are on the crystal's structure and ground state.", "The crystal lies 42 meV per atom above another structure of this formula, one built by analogy with a form of Ba₃P₂S₈, in space group P2_1/c."]}, "run_times": {"this_property": ["r²SCAN single point, 2 runs (13 atoms): 11 s (36 k-points) and 20 s (196 k-points) on 4 vCPUs (Intel Xeon).", "r²SCAN single point with band energies, 2 runs (13 atoms, 36 k-points): 11 s (bands at 3 k-points) and 18 s (bands at 39 k-points) on 4 vCPUs (Intel Xeon).", "r²SCAN+SOC single point with band energies (13 atoms, 36 k-points, with a search for the band edges over many further k-points): 11 s on 16 vCPUs (AMD EPYC).", "Together these used 6.9 vCPU-minutes."]}}